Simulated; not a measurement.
{"formula": "BiSb3Te6", "space_group": "Cm", "property": "point defect", "of": {"defect": "Mn on Sb's site", "site": ["Sb", "2a", 0.1931, 0, 0.3981]}, "method": {"name": "HSE06 supercell at one k-point, with the atoms held where r²SCAN+rVV10 left them after a search in PBEsol, and corrected for its size", "program": "VASP 6.6.1, with our DFT code for the band gap and the permittivities, and pydefect 0.10.1 for the correction", "known_error": "Twelve levels of V to Ni in five semiconductors, none an oxide or halide, lay 0.2 eV too near the valence band on average and up to 0.75."}, "notes": ["Where Mn has a partly filled d or f shell, its levels are less sure, since its structures and spins are r²SCAN's, and a hybrid too can misplace such a shell.", "Only the nearest neighbours are listed, so longer bonds may be left out.", "The remaining notes are on the crystal's structure and ground state.", "The ground state's two gaps alone don't show whether spin–orbit coupling has inverted the bands.", "Without spin–orbit coupling, the gap in r²SCAN+rVV10 of a compound of Pb, Bi or Po can be far wider than the real one, as it is in PbTe and Bi₂Te₃.", "With spin–orbit coupling a gap in r²SCAN+rVV10 is usually too narrow, unless the bands are inverted, so it needn't be nearer the real one than the gap without."], "caution": "Some of these results are doubtful; see the notes after them.", "values": {"host_band_gap_eV": 0.52, "stable_charges": [0, -1], "further_charges_may_be_stable": true, "transition_levels": [{"charges": "0/-1", "above_valence_band_eV": null, "below_conduction_band_eV": null}]}, "structure": {"cell": {"a": 20.88, "b": 4.313, "c": 7.473, "beta": 96.87}, "sites": [["Bi", "2a", 0, 0, 0], ["Sb", "2a", 0.1931, 0, 0.3981], ["Sb", "2a", 0.4961, 0, 0.5022], ["Sb", "2a", 0.6881, 0, 0.8981], ["Te", "2a", 0.095, 0, 0.6962], ["Te", "2a", 0.2715, 0, 0.0896], ["Te", "2a", 0.4147, 0, 0.7988], ["Te", "2a", 0.5965, 0, 0.2028], ["Te", "2a", 0.7718, 0, 0.5937], ["Te", "2a", 0.9153, 0, 0.3132]], "relaxed_in": "r²SCAN+rVV10", "starting_structure": "a calculated one from the Alexandria database"}, "ground_state": {"method": "r²SCAN+rVV10", "program": "our DFT code", "energy_above_hull_meV_per_atom": 0, "magnetic_order": "none"}, "notes_on_the_results": {"notes": ["Charges from +4 to −4 were calculated, in a supercell of 50 atoms whose images lie 11.4 Å apart. There, at one mean-value k-point, away from Γ, VASP relaxed 51 defect structures with PBEsol, and then, with r²SCAN+rVV10, the best at each charge that the defect held. A relaxation stops, often at its first step in the second functional, once it is predicted to gain under 4 meV more in the first or 8 meV in the second, and that gain is counted. One that runs out of steps may have up to 50 meV left. The size correction (after Kumagai and Oba) uses a static permittivity of 24 to 196 by axis, from our DFT code's perturbation theory with r²SCAN. That functional gives this crystal a direct gap of only 0.38 eV, so the permittivity is a rough one, from a coarse k-mesh that avoids the points of high symmetry. Of three sites it is on the one that is lowest at a charge of +4, by 0.07 and 0.20 eV in PBEsol. Its other charges were started only there, and on another site its levels may differ.", "VASP then ran HSE06 on two of the defect's structures and on the perfect cell, with the atoms held. Those are the states that were stable in r²SCAN or might become so, and the hybrid hasn't tested any other charge. The valence-band top is the perfect cell's highest level, moved by r²SCAN's step from its k-point to the true top, and the gap of 0.5 eV is HSE06's by our DFT code. These values leave out spin–orbit coupling, which narrows the ground state's gap by 0.29 eV.", "As the Fermi level rises through the gap, the defect's charge goes from 0 to −1. (0/−1) isn't settled: at a charge of 0, a further hole may well be held like the one before it, but this method can't show by how much. It isn't known whether the defect can turn positive.", "Counting from the valence-band top, the study from r²SCAN+rVV10's energies, in the same gap, has (0/−1) not settled.", "At a charge of −1, with five unpaired electrons and 96% of the atoms' spin on one Mn, it has 6 Te at 2.89 to 3.06 Å, where Sb had 6 Te at 2.98 to 3.20 Å.", "In HSE06 some of the charge is in a band at a charge of 0, so that state is left out.", "These further numbers aren't settled. A state at a charge of 0 isn't counted, since some of the charge is in a band. If it is counted, then by HSE06's own states, at 0 and −1, (0/−1) lies 0.26 eV inside the valence band. The energy of so spread a hole depends on the cell. At its one k-point, the perfect crystal's highest filled level lies 0.39 eV below the valence-band top, and the hole gains up to 0.08 eV by exchange with itself."]}, "run_times": {"this_property": ["Our DFT code, r²SCAN single point, 2 runs (10 atoms): 8 s (36 k-points) and 26 s (135 k-points) on 4 vCPUs (AMD EPYC).", "Our DFT code, r²SCAN single point with band energies (10 atoms, 80 k-points, bands at 130 k-points): 25 s on 16 vCPUs (AMD EPYC).", "Our DFT code, r²SCAN single point with band energies, 3 runs (10 atoms): from 19 s (64 k-points, bands at 4 k-points) to 23 s (80 k-points, bands at 5 k-points) on 4 vCPUs (AMD EPYC), summing to 63 s.", "Our DFT code, HSE06 single point with band energies (10 atoms, 64 k-points, bands at 6 k-points): 6.8 min on 16 vCPUs (AMD EPYC).", "Our DFT code, r²SCAN DFPT permittivity and Born charges with their ground state (10 atoms, 25 k-points): 2.1 min on 16 vCPUs (AMD EPYC).", "Our DFT code, r²SCAN DFPT Γ-point phonons with their ground state (10 atoms, 25 k-points): 9.8 min on 16 vCPUs (AMD EPYC).", "pydefect, finite-size charge corrections, 53 runs: 2 to 4 s each on 4 vCPUs, summing to 2.3 min.", "Its runs, timed or not, include those on the perfect crystal, and the semilocal search for the defect's structures."]}}